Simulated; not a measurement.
{"formula": "CoAsS", "space_group": "P2_13", "property": "spin–orbit splittings at the band edges", "method": {"name": "r²SCAN with spin–orbit coupling", "program": "dft", "known_error": "In our tests on 11 semiconductors with no atom heavier than tellurium, r²SCAN's split-off energies were typically 5% under the measured ones (in Carrier and Wei, arXiv:cond-mat/0403409), while its gaps are usually too narrow, and its spin splittings have had only one test against measurement (Sakano et al., arXiv:1205.3005)."}, "notes": ["The bands, and so the gap, were made self-consistent with spin–orbit coupling, with no atom moved.", "Coordinates of k are in the reciprocal axes of the conventional cell.", "The remaining notes are on the crystal's structure and ground state.", "A real form can lie above another if it is made at high pressure or temperature. DFT can also misrank two forms, as r²SCAN puts rutile above anatase, and hcp Co above bcc.", "The gap in r²SCAN is typically 20 to 30% too narrow, by our tests."], "caution": "The crystal's structure or ground state is in some doubt; see the notes after the results.", "values": {"r²SCAN_gap_without_the_coupling_eV": 1.13, "r²SCAN_gap_with_the_coupling_eV": 1.1, "valence_top_at": "near k = (0.38, 0, 0.35)", "conduction_bottom_at": "near k = (0.12, 0, 0)", "valence_spin_splitting_meV": 46, "conduction_spin_splitting_meV": 7}, "measured": ["Measured on CoAsS (cobaltite, Pca21): band gap 0.75 eV (298 K).", "Measured on CoAsS (cobaltite, Pca21): band gap 0.5 eV.", "Measured on CoAsS (cobaltite, Pca21): band gap 0.6 eV (298 K)."], "structure": {"cell": {"a": 5.561}, "sites": [["Co", "4a", 0.0065, 0.0065, 0.0065], ["As", "4a", 0.3798, 0.3798, 0.3798], ["S", "4a", 0.6176, 0.6176, 0.6176]], "relaxed_in": "r²SCAN", "starting_structure": "a calculated one from the Materials Project"}, "ground_state": {"method": "r²SCAN", "program": "dft", "energy_above_hull_meV_per_atom": 12, "magnetic_order": "none"}, "notes_on_the_results": {"notes": ["Without the coupling, neither edge is a threefold level that lies clear of the other bands, so no split-off energy is given.", "Spins at the valence edge: the band's two branches lie 46 meV apart. The edge is a valley away from the k-points at which time reversal makes them meet, so it has no linear coefficient.", "Spins at the conduction edge: the band's two branches lie 6.9 meV apart. The edge lies 0.141 Å⁻¹ from Γ, where time reversal makes them meet, and 20 meV lower than the band there. That is more than the splitting, so the edge has been moved by something else, and no linear coefficient describes it.", "The remaining notes are on the crystal's structure and ground state.", "The crystal lies 12 meV per atom above another structure of this formula, one from the Materials Project in space group Pmn2_1."]}, "run_times": {"this_property": ["r²SCAN+SOC single point with band energies (12 atoms, 54 k-points, with a search for the band edges over many further k-points): 37 s on 16 vCPUs (AMD EPYC)."]}}